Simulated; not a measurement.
{"material": "amorphous SiO₂/largely crystalline HfO₂ with an oxide layer of 75% Y and 25% Rb", "family": "dipole layers between amorphous silica and largely crystalline hafnia", "design": {"dopant": "Y", "codopant": "Rb", "share": 25}, "added_cations_1e14_per_cm2": {"Rb": 1.81, "Y": 5.44}, "method": "Learned potentials made this structure. NEP89 quenched the two films, and PET-MAD relaxed them, and then, with every mass set to 25 u, melted the middle of the stack at 5000 K, held it at 3200 K for 4.5 ps, cooled it to 1400 K in 9 ps and then to 100 K, and relaxed it. r²SCAN at 500 eV (PAW, Γ point, dipole correction) then relaxed it for up to 12 steps, towards 0.12 eV/Å. Atoms tagged 0 stayed where the potentials put them, and those tagged 2 moved as one body. The undoped stacks' and crystalline oxides' values were calculated beforehand in the DFT code, with the same PAW files. A threshold shift is the vacuum step of a blank, which is the same stack with a layer of HfO₂, less this stack's.", "check_against_measurements": "This method missed its check: for six elements, differences between mean shifts were 0.32 V off, where 0.25 was allowed and predicting no change gives 0.44. That supports a large change's direction, and not its size. The other quantities are unchecked. No measured shift was compared for Rb. Measured with Y alone, in other stacks: −0.14 V for 0.1 nm of its oxide, and −0.22 V for 0.7 nm (Zheng et al., IEEE Transactions on Electron Devices, 2022).", "limits": "There is no silicon channel, gate metal or fixed charge, and the layer was put at the interface by hand. The potentials have no explicit long-range electrostatics. PET-MAD's energies favour large dipoles more than r²SCAN's do, so it probably exaggerates differences between layers. The slab's free faces can set its gap. The melt's height is fixed by an assumed volume for each oxide, which the added thickness mostly repeats.", "note": "This is one small glass. Its step scatters from glass to glass by 0.6 to 1.2 V, depending on the layer, so only the mean of many is a prediction. A state's shares are as the DFT code divides it among the atoms, and another division would give other shares.", "zero_of_the_shifts": "The blank only adds HfO₂ to HfO₂, which should shift nothing, yet its vacuum step lies 0.26 ± 0.05 V from that of the stack with no layer, for an unknown cause. So the zero of these shifts is unsure by about that much, and those from the blank were mostly more negative than the measured ones.", "threshold_shift_of_all_cells_V": {"mean": -1.014, "standard_error": 0.09, "cells": 125, "mean_from_the_stack_with_no_layer": -0.749}, "r2SCAN": {"vacuum_step_hafnia_less_silica_eV": -0.286, "slab_gap_eV": 4.513, "highest_filled_state_shares": {"O": 0.95, "Si": 0.01, "Hf": 0.02, "Rb": 0.0, "Y": 0.01}, "lowest_empty_state_shares": {"O": 0.4, "Si": 0.0, "Hf": 0.59, "Rb": 0.0, "Y": 0.0}, "threshold_shift_V": -1.142, "largest_force_left_eV_per_angstrom": 0.251, "dopants": {"Rb": {"effective_coordination_number": 9.38, "oxygen_bond_angstrom": 3.109, "share_of_its_oxygens_on_Si": 0.78, "share_of_its_oxygens_on_Hf": 0.22}, "Y": {"effective_coordination_number": 5.56, "oxygen_bond_angstrom": 2.278, "share_of_its_oxygens_on_Si": 0.71, "share_of_its_oxygens_on_Hf": 0.39}}, "Si_O_Si_bridges": 38, "oxygens_on_one_Si": 20, "O_O_bonds": 0}, "structure_from_the_learned_potentials": {"cell_angstrom": [10.5, 10.5, 29.0], "elements": "O Si Si Si O O O Si O O O Si Si O Si O Si Si Si O Si O O Si O O O Si Si O O O O O Si O O Si O O Si O O O O Si O O Si O O O O Si O Si O O O Si Si O O Si O O O O O O O O O O O O O O O Hf O O O Hf O O O Hf O O Hf O Hf O O O O Hf O O O Hf O O Hf O O Hf Hf Hf O O O Hf O Hf O O O O O Hf Hf Hf Hf O O O Hf Hf O O Hf O O O Hf Hf Hf O Hf O O O O O O Rb O O O O Y Y O Y Y Y Rb Y O O", "tags": "001111000001101110010001101001100011101001111100110101001111100011011110122121111112121212212111211222211221211221212212121221111222122211212221111111111111111111", "positions_angstrom": [[3.377, 3.662, 5.875], [4.443, 4.417, 6.859], [7.18, 6.64, 9.063], [5.12, 10.305, 14.596], [5.94, 6.221, 16.133], [0.497, 5.402, 13.924], [4.053, 10.207, 8.324], [3.452, 9.07, 7.321], [10.32, 10.194, 5.688], [0.429, 7.787, 6.972], [9.6, 4.135, 7.186], [3.932, 8.748, 12.093], [4.849, 0.15, 9.666], [0.727, 4.237, 5.231], [0.774, 3.798, 13.716], [4.769, 7.378, 11.839], [1.267, 7.366, 11.374], [1.226, 7.245, 8.32], [0.24, 4.218, 8.305], [7.17, 4.074, 17.89], [5.361, 7.169, 6.803], [0.87, 9.965, 8.143], [9.397, 2.346, 5.198], [9.823, 6.502, 13.59], [0.546, 1.303, 10.113], [4.699, 8.564, 6.416], [7.88, 9.829, 11.725], [9.644, 3.925, 5.599], [10.428, 0.563, 8.818], [3.879, 6.361, 14.418], [9.048, 10.374, 9.347], [4.219, 6.012, 6.736], [7.773, 5.666, 7.831], [6.551, 6.678, 5.811], [0.87, 2.815, 10.657], [4.679, 4.032, 11.022], [10.303, 3.704, 9.754], [0.819, 9.331, 6.643], [4.332, 1.166, 14.859], [2.749, 7.837, 8.158], [1.814, 3.294, 6.078], [6.46, 10.353, 9.514], [2.328, 3.59, 14.111], [6.6, 10.479, 13.905], [8.601, 5.618, 12.933], [5.469, 6.349, 14.606], [6.019, 4.172, 6.466], [0.948, 5.666, 8.416], [7.815, 9.659, 10.093], [4.662, 1.758, 9.719], [9.992, 1.498, 7.565], [1.994, 5.949, 11.455], [1.41, 1.772, 5.667], [3.965, 3.243, 9.853], [2.364, 9.515, 6.192], [7.235, 5.285, 6.321], [2.321, 8.508, 11.944], [2.395, 3.088, 10.267], [0.78, 7.736, 9.832], [7.861, 0.479, 12.997], [6.682, 2.89, 16.817], [4.112, 3.984, 8.383], [5.928, 7.349, 8.331], [10.37, 1.303, 5.984], [7.85, 8.019, 9.832], [0.545, 3.186, 12.182], [1.483, 3.366, 7.676], [5.988, 5.15, 13.535], [4.342, 9.895, 10.987], [7.612, 1.985, 12.434], [7.002, 5.708, 10.321], [8.346, 4.826, 5.205], [10.356, 4.237, 18.127], [3.346, 5.245, 21.985], [10.344, 10.494, 21.982], [10.397, 6.712, 18.234], [6.844, 7.772, 21.795], [7.404, 6.915, 18.01], [8.62, 10.273, 16.397], [3.361, 7.966, 19.617], [5.064, 3.853, 19.597], [1.693, 9.147, 19.876], [5.046, 9.149, 19.72], [10.345, 3.771, 23.37], [1.603, 6.62, 20.197], [8.593, 2.477, 23.742], [8.552, 3.915, 19.97], [1.595, 1.108, 22.264], [10.415, 9.572, 18.21], [5.094, 7.73, 23.75], [3.346, 3.77, 23.367], [9.27, 7.351, 14.839], [5.096, 1.107, 22.264], [6.634, 1.608, 17.9], [3.124, 6.631, 18.099], [8.495, 1.366, 20.095], [3.343, 2.519, 21.781], [6.857, 7.988, 19.672], [5.13, 1.339, 20.066], [1.599, 4.918, 23.801], [3.345, 10.492, 21.979], [8.595, 6.363, 22.282], [1.594, 2.477, 23.735], [4.196, 9.383, 13.579], [9.756, 1.288, 15.703], [8.595, 10.174, 23.798], [10.346, 5.247, 21.989], [8.721, 5.443, 18.574], [10.344, 9.027, 23.377], [10.427, 8.108, 19.715], [1.501, 1.368, 19.86], [5.095, 2.476, 23.736], [10.337, 2.522, 21.783], [5.047, 10.426, 18.14], [5.095, 4.916, 23.8], [10.254, 2.775, 19.599], [10.336, 7.774, 21.796], [8.592, 7.731, 23.757], [6.394, 7.637, 14.135], [6.844, 2.52, 21.782], [5.174, 6.647, 19.997], [8.594, 1.11, 22.267], [6.772, 2.762, 19.73], [5.097, 6.359, 22.278], [6.846, 3.769, 23.37], [6.891, 9.455, 18.164], [8.634, 9.104, 19.946], [3.262, 9.381, 17.928], [1.671, 0.103, 18.248], [3.345, 9.026, 23.374], [6.847, 5.246, 21.987], [1.596, 10.172, 23.795], [8.62, 0.04, 18.441], [5.094, 10.172, 23.796], [1.592, 7.731, 23.749], [8.597, 4.918, 23.802], [1.544, 5.349, 18.603], [3.349, 2.749, 19.575], [6.845, 9.025, 23.376], [1.594, 3.874, 19.992], [1.595, 6.36, 22.278], [6.846, 10.492, 21.982], [3.343, 7.77, 21.793], [8.604, 6.586, 20.211], [1.223, 0.915, 16.281], [2.962, 4.012, 17.83], [5.218, 3.392, 16.402], [7.359, 3.022, 9.746], [5.414, 9.662, 16.092], [7.772, 2.622, 15.669], [3.473, 1.409, 17.995], [10.457, 7.446, 12.383], [7.454, 8.27, 16.001], [7.771, 3.702, 13.708], [10.112, 3.061, 14.584], [4.957, 5.338, 17.875], [6.978, 6.986, 12.1], [3.152, 2.507, 15.926], [1.955, 8.236, 15.264], [3.664, 5.217, 12.541], [9.778, 1.697, 17.896], [9.204, 0.479, 13.899]]}, "structure_after_r2SCAN": {"cell_angstrom": [10.5, 10.5, 29.0], "elements": "O Si Si Si O O O Si O O O Si Si O Si O Si Si Si O Si O O Si O O O Si Si O O O O O Si O O Si O O Si O O O O Si O O Si O O O O Si O Si O O O Si Si O O Si O O O O O O O O O O O O O O O Hf O O O Hf O O O Hf O O Hf O Hf O O O O Hf O O O Hf O O Hf O O Hf Hf Hf O O O Hf O Hf O O O O O Hf Hf Hf Hf O O O Hf Hf O O Hf O O O Hf Hf Hf O Hf O O O O O O Rb O O O O Y Y O Y Y Y Rb Y O O", "tags": "001111000001101110010001101001100011101001111100110101001111100011011110122121111112121212212111211222211221211221212212121221111222122211212221111111111111111111", "positions_angstrom": [[3.377, 3.662, 5.875], [4.443, 4.417, 6.859], [7.173, 6.612, 9.036], [5.196, 10.383, 14.232], [5.753, 6.423, 15.852], [0.39, 5.172, 13.86], [4.053, 10.207, 8.324], [3.452, 9.07, 7.321], [10.32, 10.194, 5.688], [0.429, 7.787, 6.972], [9.6, 4.135, 7.186], [3.906, 8.741, 11.932], [4.876, 0.142, 9.627], [0.727, 4.237, 5.231], [1.082, 3.719, 13.59], [4.836, 7.472, 11.531], [1.22, 7.286, 11.266], [1.226, 7.245, 8.32], [0.24, 4.218, 8.305], [7.248, 4.015, 17.344], [5.361, 7.169, 6.803], [0.87, 9.965, 8.143], [9.397, 2.346, 5.198], [9.728, 6.222, 13.387], [0.61, 1.273, 10.082], [4.699, 8.564, 6.416], [7.947, 9.633, 11.601], [9.644, 3.925, 5.599], [10.428, 0.563, 8.818], [3.75, 6.606, 14.04], [9.03, 10.397, 9.29], [4.219, 6.012, 6.736], [7.773, 5.666, 7.831], [6.551, 6.678, 5.811], [0.95, 2.774, 10.632], [4.864, 3.917, 10.993], [10.361, 3.67, 9.755], [0.819, 9.331, 6.643], [4.482, 1.305, 14.227], [2.749, 7.837, 8.158], [1.814, 3.294, 6.078], [6.453, 10.235, 9.473], [2.695, 3.838, 13.658], [6.725, 10.496, 13.641], [8.514, 5.375, 12.688], [5.31, 6.577, 14.335], [6.019, 4.172, 6.466], [0.948, 5.666, 8.416], [7.843, 9.577, 9.979], [4.783, 1.75, 9.598], [9.992, 1.498, 7.565], [1.93, 5.864, 11.204], [1.41, 1.772, 5.667], [4.06, 3.192, 9.833], [2.364, 9.515, 6.192], [7.235, 5.285, 6.321], [2.302, 8.389, 11.854], [2.494, 3.052, 10.28], [0.709, 7.776, 9.777], [7.966, 0.448, 12.699], [6.775, 2.854, 16.241], [4.112, 3.984, 8.383], [5.928, 7.349, 8.331], [10.37, 1.303, 5.984], [7.945, 7.962, 9.676], [0.602, 3.042, 12.166], [1.483, 3.366, 7.676], [5.843, 5.389, 13.272], [4.217, 9.986, 10.912], [7.618, 1.842, 11.949], [6.961, 5.688, 10.288], [8.346, 4.826, 5.205], [10.469, 3.996, 17.61], [3.479, 4.98, 21.438], [10.478, 10.229, 21.435], [10.546, 6.484, 17.652], [6.977, 7.507, 21.248], [7.622, 6.811, 17.481], [8.794, 10.129, 15.94], [3.495, 7.752, 19.102], [5.177, 3.62, 19.114], [1.798, 8.902, 19.396], [5.192, 8.911, 19.272], [10.479, 3.506, 22.824], [1.704, 6.371, 19.662], [8.727, 2.212, 23.195], [8.676, 3.701, 19.403], [1.728, 0.843, 21.718], [10.546, 9.267, 17.707], [5.227, 7.465, 23.203], [3.479, 3.504, 22.82], [9.13, 7.139, 14.555], [5.23, 0.842, 21.718], [6.791, 1.564, 17.309], [3.192, 6.44, 17.582], [8.642, 1.171, 19.532], [3.477, 2.253, 21.234], [6.985, 7.795, 19.156], [5.279, 1.106, 19.497], [1.732, 4.652, 23.254], [3.478, 10.226, 21.432], [8.728, 6.098, 21.735], [1.727, 2.212, 23.188], [4.217, 9.379, 13.385], [10.182, 0.955, 15.287], [8.728, 9.909, 23.252], [10.479, 4.982, 21.442], [8.853, 5.252, 18.003], [10.477, 8.762, 22.83], [10.544, 7.832, 19.189], [1.667, 1.138, 19.426], [5.228, 2.211, 23.19], [10.471, 2.257, 21.237], [5.151, 10.306, 17.757], [5.229, 4.651, 23.253], [10.413, 2.572, 19.099], [10.469, 7.509, 21.249], [8.726, 7.466, 23.21], [6.315, 7.794, 13.865], [6.977, 2.255, 21.235], [5.309, 6.407, 19.439], [8.728, 0.845, 21.72], [6.919, 2.601, 19.179], [5.23, 6.094, 21.731], [6.98, 3.504, 22.823], [7.013, 9.349, 17.72], [8.772, 8.881, 19.452], [3.419, 9.189, 17.529], [1.78, -0.154, 17.82], [3.478, 8.76, 22.827], [6.98, 4.98, 21.44], [1.729, 9.907, 23.249], [8.811, -0.186, 17.973], [5.227, 9.907, 23.25], [1.726, 7.466, 23.202], [8.73, 4.653, 23.256], [1.648, 5.134, 18.062], [3.45, 2.541, 19.069], [6.978, 8.76, 22.829], [1.715, 3.663, 19.476], [1.728, 6.095, 21.732], [6.979, 10.227, 21.435], [3.476, 7.505, 21.246], [8.77, 6.345, 19.666], [1.471, 0.242, 15.748], [3.074, 3.814, 17.331], [5.288, 3.348, 15.872], [7.455, 2.931, 9.322], [5.442, 9.821, 15.74], [7.788, 2.776, 14.993], [3.525, 1.235, 17.478], [10.405, 7.226, 12.252], [7.493, 8.239, 15.668], [7.169, 3.637, 13.088], [11.202, 2.698, 14.794], [5.018, 5.145, 17.432], [7.062, 7.082, 11.981], [3.19, 2.405, 15.45], [1.702, 7.983, 15.084], [3.712, 5.328, 12.244], [10.213, 1.361, 17.432], [9.389, 0.514, 13.46]]}, "run_times": ["melt and quench of 2 cells with the learned potential PET-MAD, 64 runs (162 atoms): 2,376 to 4,956 s each on 4 vCPUs (AMD EPYC, Intel Xeon).", "r²SCAN relaxation, 126 runs (162 atoms): 130 to 880 s each on 16 vCPUs (AMD EPYC, Intel Xeon).", "HSE06 single point, 4 runs (162 atoms): 788 to 1,684 s each on 16 vCPUs (Intel Xeon)."]}